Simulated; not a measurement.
{"formula": "Ba6Au5Sb", "space_group": "Immm", "property": "plasma frequency and Fermi velocity", "method": {"name": "r²SCAN", "program": "The DFT code and BoltzTraP2 26.3.1", "known_error": "In our tests on 28 metals, its plasma frequencies missed the measured ones by 13% in the median and were mostly too high, most of all in the magnets Fe and FeSn, at 1.7 and 2.6 times the measured."}, "notes": ["BoltzTraP2 interpolated the bands from 1734 irreducible k-points. The sums over the Fermi surface are at 300 K, without spin–orbit coupling. The plasma frequency is Drude's, unscreened. All electrons are taken to have one mean free path λ, which isn't calculated. Correlations that make electrons heavier are left out."], "values": {"plasma_frequency_eV": 2.77, "rms_fermi_velocity_1e5_m_per_s": 3.65, "resistivity_times_mean_free_path_1e-16_ohm_m2": 25.7, "lowest_plasma_frequency_eV": 2.47, "highest_plasma_frequency_eV": 2.94, "resistivity_times_mean_free_path_along_best_axis_1e-16_ohm_m2": 21.8, "resistivity_times_mean_free_path_along_worst_axis_1e-16_ohm_m2": 34.4}, "structure": {"cell": {"a": 5.689, "b": 8.084, "c": 17.217}, "sites": [["Ba", "4g", 0, 0.2442, 0], ["Ba", "8l", 0, 0.2518, 0.3312], ["Au", "2b", 0, 0.5, 0.5], ["Au", "4i", 0, 0, 0.1675], ["Au", "4j", 0.5, 0, 0.3308], ["Sb", "2c", 0.5, 0.5, 0]], "relaxed_in": "r²SCAN", "starting_structure": "a calculated one from the Alexandria database"}, "ground_state": {"method": "r²SCAN", "program": "dft", "energy_above_hull_meV_per_atom": 51, "magnetic_order": "none"}, "notes_on_the_results": {"notes": ["The plasma frequency is 2.94 eV along b, 2.87 along a and 2.47 along c, with a root mean square of 2.77. On their own k-mesh, these sums have 0.73 states per eV and atom at the Fermi level.", "The resistivity times λ is 21.8 × 10⁻¹⁶ Ω m² along b, 23.9 along a and 34.4 along c, with a harmonic mean of 25.7."]}, "run_times": {"this_property": ["r²SCAN single point with band energies, 10 runs (12 atoms, 135 k-points): from 9 s (bands at 98 k-points) to 56 s (bands at 867 k-points) on 16 vCPUs, summing to 6.1 min.", "BoltzTraP2, band interpolation and Boltzmann transport, 5 runs (12 atoms): from 3 s (5 bands, 42 irreducible k-points) to 17 s (6 bands, 1,734 irreducible k-points) on 4 vCPUs (Intel Xeon), summing to 35 s.", "Together these used 1.7 vCPU-hours."]}}